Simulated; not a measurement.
{"formula": "Cd2Sn3O8", "space_group": "C2/m", "property": "relaxed structure and formation energy", "method": {"name": "r²SCAN", "program": "dft", "known_error": "On oxides and halides in our tests, it missed measured formation enthalpies by 0.07 eV per atom and volumes by 1% on average. Its competing phases and elements may have used any of our builds. Put on one zero, their energies agreed within 0.13 meV per atom in nine of ten, but about one magnetic run in fifty ended in another state."}, "notes": ["A learned potential took the relaxation's first steps, and DFT finished it. No distortion of lower symmetry was looked for, except any that an order of spins or orbitals brings, so the crystal may be unstable against one.", "The values with spin–orbit coupling rest on a further run, with no atom moved. All the others leave it out.", "The hull is built from a list of measured and predicted phases of these elements, in the same method. Most of those were relaxed by a learned potential and then loosely by DFT, which in a few left the potential's cell as it was.", "A label such as Sn1 counts that element's sites, in the structure's order.", "The formation energy is relative to hcp Cd, grey Sn and O₂ molecules.", "Our list of phases has no other structure of this formula, so none was compared.", "The gap of an oxide of Zn, Cd, In or tetravalent Sn in r²SCAN is often half the real one."], "values": {"formation_energy_eV_per_atom": -1.656, "energy_above_hull_meV_per_atom": 41, "cohesive_energy_eV_per_atom": 4.32, "band_gap_eV": 1.88, "gap_is_direct": true, "least_direct_gap_eV": 1.88, "density_g_per_cm3": 6.67, "volume_Å3_per_atom": 13.59, "magnetic_order": "none", "formation_energy_with_spin_orbit_eV_per_atom": -1.649, "band_gap_with_spin_orbit_eV": 1.88, "least_direct_gap_with_spin_orbit_eV": 1.88, "dimensions_of_bonding": 3, "is_polar": false, "nearest_neighbours_Å": {"Sn–O": 2.03, "Cd–O": 2.2}, "neighbours": {"Cd": "6 O (5 at 2.20 to 2.38 and 1 at 2.73 Å) [distorted CdO₆ trigonal prism]", "Sn1": "6 O (4 at 2.07 and 2 at 2.08 Å) [SnO₆ octahedron, angles 83 to 97°]", "Sn2": "6 O (2 at 2.03, 2 at 2.08 and 2 at 2.13 Å) [SnO₆ octahedron, angles 80 to 98°]", "O1": "3 Sn (1 at 2.08 and 2 at 2.13 Å) and 1 Cd at 2.73 Å", "O2": "2 Sn at 2.03 Å and 1 Cd at 2.20 Å", "O3": "2 Sn at 2.07 and 2.08 Å and 2 Cd at 2.29 and 2.38 Å"}, "shortest_distances_of_other_pairs_Å": {"Sn–Sn": 3.04, "Cd–Sn": 3.4, "Cd–Cd": 3.64}, "lowest_mixture_of_other_formulas": [{"formula": "Cd2SnO4", "space_group": "Pbam", "share_of_atoms": 0.538, "formation_energy_eV_per_atom": -1.549, "structure_is_from": "the Materials Project"}, {"formula": "SnO2", "space_group": "P4_2/mnm", "share_of_atoms": 0.462, "formation_energy_eV_per_atom": -1.869, "structure_is_from": "the Materials Project"}], "energy_above_that_mixture_meV_per_atom": 41}, "structure": {"cell": {"a": 10.9, "b": 6.31, "c": 5.377, "beta": 107.23}, "sites": [["Cd", "4i", 0.2858, 0, 0.867], ["Sn", "2a", 0, 0, 0], ["Sn", "4h", 0, 0.2588, 0.5], ["O", "4i", 0.1005, 0, 0.3953], ["O", "4i", 0.3939, 0, 0.5807], ["O", "8j", 0.1122, 0.222, 0.8841]], "relaxed_in": "r²SCAN", "before_relaxation": {"source": "a calculated one from the Alexandria database", "space_group": "C2/m", "cell": {"a": 10.99, "b": 6.385, "c": 5.486, "beta": 105.15}, "sites": [["Cd", "4i", 0.2891, 0, 0.8804], ["Sn", "2a", 0, 0, 0], ["Sn", "4h", 0, 0.2577, 0.5], ["O", "4i", 0.0988, 0, 0.3839], ["O", "4i", 0.3946, 0, 0.5869], ["O", "8j", 0.1131, 0.2218, 0.8765]]}}, "notes_on_the_results": {"notes": ["Through its 6 O, Cd shares edges with 2 Cd and 3 Sn, and corners with 7 Sn. Through its 6 O, Sn1 shares edges with 2 Cd and 4 Sn, and corners with 6 Cd. Through its 6 O, Sn2 shares edges with 2 Cd and 4 Sn, and corners with 4 Cd.", "The relaxed crystal is itself among the listed phases, one from Alexandria.", "No moments survive from a start with parallel spins.", "The band gap is direct, at Γ."]}, "run_times": {"relaxation_and_ground_state": ["The learned potential PET-MAD, first guess at the structure, which DFT may not use (13 atoms): 13 s on 4 vCPUs (AMD EPYC).", "r²SCAN single point, 3 runs (13 atoms): from 12 s (48 k-points) to 19 s (216 k-points) on 4 vCPUs (Intel Xeon), summing to 45 s.", "r²SCAN relaxation (13 atoms, 60 k-points, 6 steps): 10 s on 4 vCPUs (AMD EPYC 9R45).", "r²SCAN single point with band energies, 2 runs (13 atoms, 60 k-points): 13 s (bands at 21 k-points) and 21 s (bands at 104 k-points) on 4 vCPUs (Intel Xeon Platinum 8488C).", "r²SCAN+SOC single point with band energies (13 atoms, 48 k-points, bands at 10 k-points): 24 s on 4 vCPUs (Intel Xeon 6975P-C).", "Together these used 8.4 vCPU-minutes."]}}